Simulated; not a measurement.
{"film": "hydrogenated amorphous silicon carbonitride (SiCN:H) with 39% H", "guest": "Li", "charge": "0", "method": "Plane-wave PAW DFT in our DFT code, at Γ, in fixed periodic cells with one added atom of the guest. Many starts were proposed by a learned potential, and r²SCAN found every structure here, with a cutoff of 330 eV, coarse grids and a held total spin. Energies are single points at those structures, with a free spin and the program's search for lower electronic states, in r²SCAN, r²SCAN+rVV10 and PBEsol at 570 eV, and in HSE06 and DD-PBE0 at 510 eV. (The cutoffs are smooth, and the program's warnings quote their upper ends, 10% higher.) Another method may prefer another site, spin or path than r²SCAN's. DD-PBE0 is PBE0 with 1/ε∞ of exact exchange, here 0.3. A full shell with a wide gap was tested for a magnetic state only in r²SCAN. There is no spin–orbit coupling, and no thermal or zero-point term. A cell's highest filled and lowest empty Kohn–Sham levels are given where they lie at the guest, shifted for its images, which can put them outside the gap.", "cells": "The film is modelled by 5 periodic cells, with no surface, which were chosen from 12 for a low energy and a wide gap. Each was built from chosen groups, with no dangling bond, by Wooten, Winer and Weaire's bond switching on our own rough springs, at a chosen 1.9 g/cm³, so its chemistry is assumed, and a deposited film has more defects. The learned potential PET-MAD-S 1.6 then relaxed each, with or without a brief anneal, and kept whichever of 50 or more local disturbances lowered it, and r²SCAN+rVV10 relaxed it to zero stress. This record uses 4 of them.", "check_against_measurements": "This film and charge haven't been checked. In the method's main check, which it missed, singly charged ions' barriers in SiO₂ and As₂Se₃ were about a quarter too low. Six looser comparisons were from 56% too low to 31% too high, and four disputed or doubtful measurements were missed by factors of 2 to 9.", "known_errors": "Cells' barriers scatter by a median 21% of their mean. A missed chain leaves a barrier too high, and a missed site too low. Searched twice as hard from another seed, 11 barriers under 2.8 eV moved by a mean of 7% (37% at worst). Higher ones are usually too high: 11 moved by a mean of 12% (39% at worst), mostly downwards. The RPA, at r²SCAN's structures, differed from 113 full shells' barriers by a mean of 4%, and VASP's r²SCAN from 14 barriers by 1%. In cells four times as large, 9 barriers at charge +1 moved by a mean of 1.4%, and 3 other saddles weren't found again. Real films have rarer and deeper traps, and other defects, than a few small cells do.", "film_alone": {"atoms_in_a_cell": {"Si": 36, "N": 22, "C": 28, "H": 54}, "density_g_per_cm3": 1.89, "r²SCAN_permittivity_at_Γ_as_a_median_of_three_cells": {"static": 4.92, "optical": 3.31}, "gap_at_Γ_eV": {"r²SCAN": 4.04, "r²SCAN+rVV10": 3.95, "PBEsol": 3.52, "HSE06": 4.76, "DD-PBE0": 5.89}}, "definitions": "A cell's barrier is the highest top on the lowest chain of hops found that takes the guest from its lowest site to a site at least 10 Å away, and counts from the lowest site. The search, in r²SCAN, pulled the guest from the low sites in many directions, ran elastic bands between some of them, converged the saddles that mattered, and relaxed to both sides of each. The other methods were run only at the first site and r²SCAN's one or two highest tops, so they can miss their own highest. It's that atom's own barrier, with no field and no other defect. The charge is the whole cell's, and the barrier has no correction for its images. The film's strain energy is that of its atoms as they stand, with the guest taken away, over the untouched film. Its lasting change compares the last site with the first, each emptied and relaxed. Two of the film's atoms count as bonded up to 0.33 Å over their covalent radii's sum, unless both are Si, Ge, B or P and they share two or more N, O or C neighbours. A bond is listed as broken or made only if their distance also changes by over 0.5 Å, and a metal's contacts with metals, Si or Ge aren't listed.", "this_charge's_mean_energy_over_the_stablest_at_mid-gap_eV": {"r²SCAN": 0.72, "HSE06": 1.02}, "mean_barrier_eV": {"r²SCAN": 1.25, "r²SCAN+rVV10": 1.23, "PBEsol": 1.23, "HSE06": 1.27, "DD-PBE0": 1.3}, "methods_spread_percent_of_r²SCAN's": 6, "methods_agree_on_the_cells'_order": true, "rates": {"about": "log₁₀ of the rate a second of such a move, from each method's mean barrier, with an assumed prefactor of 10¹³ a second, no field, and the film and the charge unchanged. An error of 0.2 eV is 1.5 powers of ten at 400 °C.", "100 °C": {"r²SCAN": -3.9, "r²SCAN+rVV10": -3.6, "PBEsol": -3.6, "HSE06": -4.2, "DD-PBE0": -4.6, "r²SCAN's_slowest_and_fastest_cells": [-10.1, 2.0]}, "400 °C": {"r²SCAN": 3.6, "r²SCAN+rVV10": 3.8, "PBEsol": 3.8, "HSE06": 3.5, "DD-PBE0": 3.3, "r²SCAN's_slowest_and_fastest_cells": [0.2, 6.9]}}, "by_cell": {"cell 1": {"search": "187 pulls and 16 bands met 81 sites and 11 converged saddles, in 8,516 force calls, of which the last 3,762 gained little or nothing.", "barrier_eV": {"r²SCAN": 0.82, "r²SCAN+rVV10": 0.75, "PBEsol": 0.89, "HSE06": 0.83, "DD-PBE0": 0.89}, "r²SCAN": {"lowest_site": {"film's_bonds_changed": "none", "neighbours_Å": "N 2.03, N 2.08, N 2.09", "guest's_Bader_charge_e": 0.9, "cell's_moment_μB": 1.0, "guest's_Hirshfeld_moment_μB": 0.01, "film's_strain_energy_eV": 1.58, "atoms_within_3.6_Å_of_the_guest_xyz": "N 1.74 -0.97 0.38; N 0.90 0.26 -1.86; N -1.34 -1.61 0.05; H 2.35 -0.16 0.53; Si 1.65 -1.42 -1.38; H -1.91 -1.53 0.90; H -1.74 0.18 2.15; H -1.64 2.63 -0.27; H -1.81 1.13 -2.26; Si -0.18 -0.40 -3.13; Si -0.43 -3.14 0.23; Si -2.40 -1.65 -1.37; H 0.50 2.77 1.68; Si 1.98 -2.17 1.63; N -1.25 -1.74 -2.66; C 0.85 -3.20 -1.15; H -3.20 -0.41 -1.41; Si 1.89 1.56 -2.55"}, "highest_top": {"distance_from_the_lowest_site_Å": 4.2, "film's_bonds_changed_since_then": "none", "neighbours_Å": "H 2.12, H 2.12", "guest's_Bader_charge_e": 0.46, "cell's_moment_μB": 1.0, "guest's_Hirshfeld_moment_μB": 0.39, "film's_strain_energy_eV": 0.14, "atoms_within_3.6_Å_of_the_guest_xyz": "H 0.22 -1.19 1.73; H 0.19 0.61 2.02; C 0.02 -0.38 2.45; H 1.72 1.91 0.31; H -0.42 -1.52 -2.19; H -2.05 1.29 -1.23; H -1.36 2.14 1.06; H -0.46 -2.78 0.09; H 0.76 -0.49 3.24; N -2.90 -0.42 1.85; N -0.70 -2.47 -2.43"}, "hops": [{"top_eV": 0.77, "neighbours_at_the_top_Å": "H 2.14", "next_site_eV": 0.62, "neighbours_there_Å": "N 2.17", "guest_moves_Å": 3.6, "film's_largest_move_Å": 0.7, "lesser_sites_passed": 1}, {"top_eV": 0.82, "neighbours_at_the_top_Å": "H 2.12, H 2.12", "next_site_eV": 0.67, "neighbours_there_Å": "H 2.00, H 2.13, H 2.19", "guest_moves_Å": 5.1, "film's_largest_move_Å": 0.8, "lesser_sites_passed": 2}, {"top_eV": 0.76, "neighbours_at_the_top_Å": "H 1.91, H 1.97", "next_site_eV": 0.61, "neighbours_there_Å": "H 1.88, H 2.04, N 2.15", "guest_moves_Å": 2.5, "film's_largest_move_Å": 1.5}, {"top_eV": 0.81, "neighbours_at_the_top_Å": "H 1.70, H 2.02, N 2.07, N 2.08", "next_site_eV": 0.49, "neighbours_there_Å": "H 1.78, N 2.08, N 2.10", "guest_moves_Å": 1.0, "film's_largest_move_Å": 1.0, "lesser_sites_passed": 1}, {"top_eV": 0.73, "neighbours_at_the_top_Å": "H 1.69, N 1.98, N 2.13", "next_site_eV": 0.69, "neighbours_there_Å": "H 1.66, N 2.08, N 2.10, Si 2.39, C 2.52, Si 2.72", "guest_moves_Å": 1.2, "film's_largest_move_Å": 1.4}], "film's_bonds_changed_at_the_end": "none", "lasting_change_in_the_film_eV": 0.0}}, "cell 2": {"search": "177 pulls and 12 bands met 109 sites and 18 converged saddles, in 9,130 force calls, of which the last 4,196 gained little or nothing.", "barrier_eV": {"r²SCAN": 1.71, "r²SCAN+rVV10": 1.72, "PBEsol": 1.63, "HSE06": 1.7, "DD-PBE0": 1.71}, "r²SCAN": {"lowest_site": {"film's_bonds_changed": {"broken": {"Si–N": 1}}, "neighbours_Å": "N 1.89, N 1.92, N 1.96, H 2.07", "guest's_Bader_charge_e": 0.88, "cell's_moment_μB": 1.0, "guest's_Hirshfeld_moment_μB": 0.01, "highest_filled_level": {"over_the_film's_valence_edge_eV": 0.73, "share_on_the_guest": 0.0}, "lowest_empty_level": {"over_the_film's_valence_edge_eV": 3.07, "share_on_the_guest": 0.0}, "film's_strain_energy_eV": 4.0, "atoms_within_3.6_Å_of_the_guest_xyz": "N 0.73 1.71 0.38; N 0.73 -0.09 -1.77; N -1.94 0.23 -0.12; H 0.49 -1.92 0.59; H -2.47 -0.62 0.01; C -0.17 -2.13 1.44; H 0.36 -0.75 -2.46; H -1.21 -2.10 1.10; Si 2.34 -0.60 -1.31; Si -2.07 1.12 1.47; Si 0.85 1.69 2.02; H -1.13 -2.17 -1.36; Si 0.42 1.56 -2.32; N 2.72 -0.74 0.37; C -0.65 0.69 2.72; N -1.11 2.18 -1.83; H 2.55 -1.65 0.77; Si -2.47 1.17 -1.55; Si -0.08 -1.08 2.99; H -1.28 3.09 0.43; Si 1.49 3.04 -0.27; H 0.02 -3.17 1.70"}, "highest_top": {"distance_from_the_lowest_site_Å": 3.4, "film's_bonds_changed_since_then": "none", "neighbours_Å": "H 1.48, N 1.81, H 1.83, N 2.02, H 2.03", "guest's_Bader_charge_e": 0.86, "cell's_moment_μB": 1.0, "film's_strain_energy_eV": 4.27, "atoms_within_3.6_Å_of_the_guest_xyz": "H -0.78 0.12 1.26; N -0.54 -1.08 -1.36; H 1.45 1.12 0.14; N 1.23 -1.36 0.84; H -1.21 1.59 -0.34; Si 2.23 -0.20 0.21; H -0.81 -0.47 -2.12; C -1.54 -0.29 1.88; Si 1.03 -1.77 -1.75; N 2.33 -0.66 -1.43; C -2.28 1.69 -0.13; Si -1.87 -2.16 -1.01; Si -2.99 0.21 0.82; Si 1.41 -1.56 2.48; N -1.26 -2.99 0.39; Si -1.45 -2.19 1.95; H -0.30 -3.27 0.20; Si -0.58 0.66 3.19; C 1.25 0.28 3.12; H -0.65 0.43 -3.28; H -2.35 2.55 0.55"}, "hops": [{"top_eV": 1.71, "neighbours_at_the_top_Å": "H 1.48, N 1.81, H 1.83, N 2.02, H 2.03", "next_site_eV": 1.35, "neighbours_there_Å": "H 1.82, H 1.87, N 2.01, H 2.02", "guest_moves_Å": 4.4, "film's_largest_move_Å": 1.7, "lesser_sites_passed": 2}, {"top_eV": 1.6, "neighbours_at_the_top_Å": "H 1.91, N 1.97", "next_site_eV": 1.05, "neighbours_there_Å": "H 2.00, N 2.03, H 2.04, N 2.06", "guest_moves_Å": 5.4, "film's_largest_move_Å": 1.7, "lesser_sites_passed": 3}, {"top_eV": 1.61, "neighbours_at_the_top_Å": "H 2.00, N 2.08, Si 2.70", "next_site_eV": 1.4, "neighbours_there_Å": "N 2.04, N 2.10", "guest_moves_Å": 3.2, "film's_largest_move_Å": 0.7}, {"top_eV": 1.57, "neighbours_at_the_top_Å": "N 1.97, H 2.10", "next_site_eV": 1.41, "neighbours_there_Å": "N 2.04, N 2.08, H 2.18", "guest_moves_Å": 1.8, "film's_largest_move_Å": 0.2}], "film's_bonds_changed_at_the_end": "none", "lasting_change_in_the_film_eV": 0.0}}, "cell 3": {"search": "115 pulls and 8 bands met 56 sites and 10 converged saddles, in 4,513 force calls, of which the last 3,758 gained little or nothing.", "barrier_eV": {"r²SCAN": 1.22, "r²SCAN+rVV10": 1.22, "PBEsol": 1.15, "HSE06": 1.24, "DD-PBE0": 1.27}, "r²SCAN": {"lowest_site": {"film's_bonds_changed": {"broken": {"Si–N": 1}}, "neighbours_Å": "N 1.95, H 2.05, N 2.11, N 2.14", "guest's_Bader_charge_e": 0.89, "cell's_moment_μB": 1.0, "film's_strain_energy_eV": 3.15, "atoms_within_3.6_Å_of_the_guest_xyz": "N 0.09 -1.52 1.23; H 0.54 0.35 -1.94; N -1.59 1.38 0.12; N 2.05 -0.52 -0.33; H 1.20 1.88 0.07; H 2.26 0.19 0.37; Si 1.51 -1.97 0.49; C 0.25 -0.33 -2.74; C 0.92 2.50 -0.78; Si 0.10 -0.76 2.69; Si -0.97 2.35 -1.20; C 0.18 1.08 2.61; H 1.13 1.43 2.18; Si -2.89 0.22 -0.25; H -2.19 -1.51 1.23; Si -1.19 2.05 1.78; N -2.43 -0.65 -1.72; Si 0.36 -2.16 -2.33; C -3.05 -0.82 1.29; C 1.16 -3.11 -0.91; Si -1.57 0.11 -3.09"}, "highest_top": {"distance_from_the_lowest_site_Å": 4.1, "film's_bonds_changed_since_then": "none", "neighbours_Å": "H 1.81, H 1.91, N 2.05, Si 2.43", "guest's_Bader_charge_e": 0.9, "cell's_moment_μB": 1.0, "film's_strain_energy_eV": 3.42, "atoms_within_3.6_Å_of_the_guest_xyz": "H -1.74 0.46 0.17; H 0.88 0.06 1.69; N 0.81 -1.35 -1.31; C 1.27 -0.91 1.37; C -1.88 0.41 -0.91; H 0.51 -1.70 1.41; H 0.78 -0.68 -2.09; Si 2.18 -1.03 -0.26; H -2.01 -0.62 -1.23; H -0.36 2.16 1.29; Si -0.91 1.39 -2.23; N 1.86 1.97 1.29; N 0.64 0.87 -2.85; H 2.00 -1.14 2.13; H -2.86 0.89 -1.02; C 3.01 0.48 -0.88; C -1.23 2.84 1.33; H -2.14 2.25 1.32; Si 2.21 1.53 -2.26; N -0.65 3.03 -1.71; H -1.40 -0.43 3.23; Si 0.68 -2.95 -1.84"}, "hops": [{"top_eV": 1.22, "neighbours_at_the_top_Å": "H 1.81, H 1.91, N 2.05, Si 2.43", "next_site_eV": 0.46, "neighbours_there_Å": "N 1.99, H 2.12, N 2.13", "guest_moves_Å": 7.6, "film's_largest_move_Å": 0.7, "lesser_sites_passed": 2}, {"top_eV": 1.11, "neighbours_at_the_top_Å": "H 1.80, H 1.89, H 2.16, Si 2.67", "next_site_eV": 0.62, "neighbours_there_Å": "H 1.88, H 1.89, N 2.00, Si 2.77", "guest_moves_Å": 4.5, "film's_largest_move_Å": 1.0}], "film's_bonds_changed_at_the_end": "none", "lasting_change_in_the_film_eV": 0.0}}, "cell 4": {"search": "222 pulls and 13 bands met 92 sites and 33 converged saddles, in 11,994 force calls, of which the last 3,921 gained little or nothing.", "barrier_eV": {"r²SCAN": 1.25, "r²SCAN+rVV10": 1.25, "PBEsol": 1.25, "HSE06": 1.3, "DD-PBE0": 1.32}, "r²SCAN": {"lowest_site": {"film's_bonds_changed": {"broken": {"Si–C": 1}}, "neighbours_Å": "H 2.04, N 2.13, N 2.14, N 2.15", "guest's_Bader_charge_e": 0.89, "cell's_moment_μB": 1.0, "film's_strain_energy_eV": 1.73, "atoms_within_3.6_Å_of_the_guest_xyz": "H 0.44 1.87 0.70; N 1.50 -1.45 -0.44; N -1.80 -0.75 -0.89; N -0.79 -1.15 1.64; H 0.74 1.29 -1.96; H -1.61 1.77 -1.02; H 2.32 -1.23 0.11; Si -1.69 -2.01 0.38; Si -2.57 0.81 -0.34; H 2.59 0.09 0.96; Si 0.84 -1.45 2.22; Si 1.04 1.57 2.05; C 2.05 0.02 1.90; Si 1.78 -0.97 -2.07; C 1.74 0.89 -2.17; Si -1.61 0.13 2.66; H 2.44 1.37 -1.48; C -2.61 1.03 1.47; Si -1.43 -1.16 -2.59; Si 1.05 -3.09 0.02; N -0.67 -3.29 -0.17; C 0.39 -1.82 -2.90; C -0.18 1.20 3.33"}, "highest_top": {"distance_from_the_lowest_site_Å": 6.7, "film's_bonds_changed_since_then": "none", "neighbours_Å": "H 1.74, N 2.01", "guest's_Bader_charge_e": 0.92, "cell's_moment_μB": 1.0, "guest's_Hirshfeld_moment_μB": 0.01, "film's_strain_energy_eV": 2.0, "atoms_within_3.6_Å_of_the_guest_xyz": "H -1.07 1.30 -0.41; N -1.67 -1.11 0.07; H 1.61 -1.50 0.58; C -1.28 1.30 -1.48; Si -0.80 -2.03 1.27; C 0.96 -2.38 0.73; N -0.72 -0.85 2.54; Si -1.66 -1.75 -1.57; N -0.29 -1.27 -2.59; Si -0.45 0.48 -2.98; H 1.00 -2.97 -0.19; H -1.20 2.35 -1.72; H 0.00 -0.99 3.23; Si -3.08 0.73 -1.64; Si -3.41 -0.89 0.58"}, "hops": [{"top_eV": 0.67, "neighbours_at_the_top_Å": "H 1.66, H 1.79, C 2.20", "next_site_eV": 0.39, "neighbours_there_Å": "H 1.71, H 1.89, H 2.13, N 2.17, Si 2.36, C 2.39", "guest_moves_Å": 2.8, "film's_largest_move_Å": 0.2}, {"top_eV": 1.12, "neighbours_at_the_top_Å": "H 1.77, H 1.92, H 1.98, H 2.13", "next_site_eV": 0.3, "neighbours_there_Å": "N 2.17, N 2.18, N 2.22", "guest_moves_Å": 5.9, "film's_largest_move_Å": 0.2, "lesser_sites_passed": 1}, {"top_eV": 1.25, "neighbours_at_the_top_Å": "H 1.74, N 2.01", "next_site_eV": 0.26, "neighbours_there_Å": "C 2.10, Si 2.63", "guest_moves_Å": 8.6, "film's_largest_move_Å": 0.2, "lesser_sites_passed": 4}], "film's_bonds_changed_at_the_end": "none", "lasting_change_in_the_film_eV": 0.0}}}, "doubts": ["Some of these results are doubtful; see the notes after them."], "notes_on_the_results": {"doubts": ["At the lowest site in cell 1, in r²SCAN, r²SCAN+rVV10, PBEsol, HSE06 and DD-PBE0, an electron lies in the film, away from the guest.", "At the highest top in cell 2, in r²SCAN, r²SCAN+rVV10, PBEsol, HSE06 and DD-PBE0, much of the spin lies in the film, away from the guest.", "At the highest top in cell 3, in r²SCAN, r²SCAN+rVV10, PBEsol, HSE06 and DD-PBE0, much of the spin lies in the film, away from the guest.", "At the lowest site in cell 4, in r²SCAN, r²SCAN+rVV10, PBEsol, HSE06 and DD-PBE0, much of the spin lies in the film, away from the guest.", "At the highest top in cell 4, in r²SCAN, r²SCAN+rVV10, PBEsol, HSE06 and DD-PBE0, much of the spin lies in the film, away from the guest."]}, "run_times": ["further relaxations at one charge, in r²SCAN at the searches' cutoff, in our DFT code, 4 runs (141 atoms): 96 to 114 s each on one H200.", "a stretch of the search for hops, in r²SCAN at the searches' cutoff, in our DFT code, 4 runs (141 atoms): 742 to 1,819 s each on one H200.", "single points in r²SCAN, with the search for lower states, in our DFT code, 11 runs (140 to 141 atoms): 136 to 783 s each on 8 vCPUs (AMD EPYC).", "single points in r²SCAN, then r²SCAN+rVV10, then PBEsol, with the search for lower states, in our DFT code, 12 runs (141 atoms): 190 to 403 s each on 8 vCPUs (AMD EPYC).", "single points in HSE06, then DD-PBE0, with the search for lower states, in our DFT code, 12 runs (141 atoms): 20 to 40 s each on one H200.", "relaxations of the film with the guest taken out, in r²SCAN at the searches' cutoff, in our DFT code, 4 runs (140 atoms): 194 to 395 s each on 4 vCPUs (AMD EPYC).", "bands that could complete a lower chain, in r²SCAN at the searches' cutoff, in our DFT code, 3 runs (141 atoms): 20 to 100 s each on one H100."]}